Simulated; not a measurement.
{"formula": "C10H22Cl2CuN2", "space_group": "C2", "property": "magnetic ground state among collinear orders", "method": {"name": "r²SCAN+rVV10", "program": "dft", "known_error": "On insulators without a U in our tests, it told rightly whether a magnet has a net moment or is an antiferromagnet in 124 of 135, missed measured ordered moments by 0.4 μB on average, and gave an order to 9 of 22 that really have none. Its competing phases and elements may have used any of our builds. Put on one zero, their energies agreed within 0.13 meV per atom in nine of ten, but about one magnetic run in fifty ended in another state."}, "notes": ["The moments are spins alone, and a site's is that within a sphere whose radius is about 0.4 of its atom's shortest bond.", "r²SCAN binds monovalent Cu in halides too weakly against divalent Cu and the metal, by 0.3 to 0.5 eV for each Cu atom in our tests against measurement. So it makes the real CuCl, CuBr and CuI unstable, and halides with less Cu too stable.", "Without a U, the gap in r²SCAN+rVV10 of a compound with moments on an open d shell can be several times too narrow."], "caution": "Some of these results are doubtful; see the notes after them.", "values": {"magnetic_order": "antiferromagnetic", "kind_of_order_is_decided_in_this_method": true, "net_moment_μB_per_formula_unit": 0.0, "site_moments_μB": {"N": [0.08, -0.08], "Cu": [0.55, -0.55], "Cl": [0.08, -0.08]}, "list_of_orders": [{"order": "the ground state's order (spins opposed in none of the Cu–Cu pairs at 6.72 Å and all at 7.91 Å)", "energy_meV_per_magnetic_atom": -3.4}, {"order": "spins opposed in all of the Cu–Cu pairs at 6.72 Å and none at 7.91 Å", "energy_meV_per_magnetic_atom": -3.0}, {"order": "spins opposed in half of the Cu–Cu pairs at 6.72 Å and none at 7.91 Å", "energy_meV_per_magnetic_atom": -2.0}, {"order": "spins opposed in half of the Cu–Cu pairs at 6.72 Å and all at 7.91 Å", "energy_meV_per_magnetic_atom": -1.8}, {"order": "parallel spins", "energy_meV_per_magnetic_atom": 0}]}, "structure": {"cell": {"a": 8.407, "b": 10.489, "c": 7.911, "beta": 117.52}, "sites": [["N", "4c", 0.1155, -0.001, 0.1946], ["H", "4c", 0.0242, 0.2434, 0.2628], ["H", "4c", 0.024, 0.9069, 0.367], ["H", "4c", 0.0982, 0.0662, 0.4373], ["H", "4c", 0.1127, 0.0374, 0.7641], ["H", "4c", 0.1152, 0.4457, 0.1696], ["H", "4c", 0.1189, 0.4759, 0.7626], ["H", "4c", 0.1396, 0.5526, 0.5737], ["H", "4c", 0.1952, 0.1189, 0.0379], ["H", "4c", 0.1939, 0.3602, 0.0318], ["H", "4c", 0.177, 0.3852, 0.608], ["H", "4c", 0.2554, 0.2404, 0.328], ["Cu", "2a", 0, 0.8536, 0], ["C", "4c", 0.0245, 0.0031, 0.3158], ["C", "4c", 0.0935, 0.3594, 0.0844], ["C", "4c", 0.0922, 0.1207, 0.0863], ["C", "4c", 0.1212, 0.241, 0.2064], ["C", "4c", 0.1922, 0.4764, 0.6796], ["Cl", "4c", 0.0972, 0.703, 0.23]], "relaxed_in": "r²SCAN+rVV10", "starting_structure": "a measured one from the Crystallography Open Database"}, "ground_state": {"method": "r²SCAN+rVV10", "program": "dft", "energy_above_hull_meV_per_atom": 134}, "notes_on_the_results": {"notes": ["By their coarse meshes of k-points, the list's energies can be several meV off.", "Its volume ends 7% smaller than in the measured structure from which it began. The calculation leaves out thermal and zero-point expansion.", "Spins are parallel out to 6.72 Å, and opposed in all of the Cu–Cu pairs at 7.91 Å and in none at 8.41 Å. The spins form alternating (001) layers, 7.0 Å apart. With its spins parallel, the net moment is 1.00 μB per formula unit, which counts the spin outside the spheres too.", "This is the lowest state found from seven collinear starts. The list's distances and energies, per Cu, are from rougher runs with fewer k-points, on the structure relaxed from parallel spins. With the full k-points, and relaxed only where that promised a gain, this state lies 3.3 meV per Cu below parallel spins. Relaxing this order promised next to no gain, so its structure is the one to which the parallel start relaxed. The list leaves out further states, from −0.4 up."]}}